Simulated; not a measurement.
{"formula": "CdGa2Po4", "space_group": "I-4", "property": "relaxed structure and formation energy", "method": {"name": "r²SCAN+rVV10", "program": "our DFT code", "known_error": "On compounds with a large volume per atom in our tests, it missed measured formation enthalpies by 0.06 eV per atom and volumes by 1.7% on average."}, "notes": ["A learned potential took the relaxation's first steps, and DFT finished it. No distortion of lower symmetry was looked for, except any that an order of spins or orbitals brings, so the crystal may be unstable against one.", "The hull is built from a list of measured and predicted phases of these elements, in the same method. Most of those were relaxed by a learned potential and then loosely by DFT, which in a few left the potential's cell as it was.", "Without spin–orbit coupling, which lowers free atoms of Tl, Pb, Bi and Po, the cohesive energy is too high.", "The density takes Po's mass number as 209.", "A label such as Ga1 counts that element's sites, in the structure's order.", "Our list of phases has no other structure of this formula, so none was compared.", "Nearly all the compounds of Po from which the hull is built are copies of like elements' compounds, so a missing competing phase is likelier than usual.", "Polonium has no stable isotope, so this crystal is radioactive.", "Without spin–orbit coupling, the gap in r²SCAN+rVV10 of a compound of Pb, Bi or Po can be far wider than the real one, as it is in PbTe and Bi₂Te₃.", "With spin–orbit coupling a gap in r²SCAN+rVV10 is usually too narrow, so it needn't be nearer the real one than the gap without."], "caution": "Some of these results are doubtful; see the notes after them.", "values": {"formation_energy_eV_per_atom": -0.251, "energy_above_hull_meV_per_atom": 0, "cohesive_energy_eV_per_atom": 2.7, "band_gap_eV": 0.5, "gap_is_direct": true, "least_direct_gap_eV": 0.5, "density_g_per_cm3": 7.45, "volume_Å3_per_atom": 34.63, "magnetic_order": "none", "formation_energy_with_spin_orbit_eV_per_atom": -0.169, "band_gap_with_spin_orbit_eV": 0.0, "states_at_fermi_level_with_spin_orbit_per_eV_per_atom": 0.002, "dimensions_of_bonding": 3, "is_polar": false, "nearest_neighbours_Å": {"Ga–Po": 2.73, "Cd–Po": 2.91}, "neighbours": {"Cd": "4 Po at 2.91 Å [tetrahedron]", "Ga1": "4 Po at 2.73 Å [tetrahedron, angles 102 to 113°]", "Ga2": "4 Po at 2.74 Å [tetrahedron, angles 104 to 122°]", "Po": "2 Ga at 2.73 and 2.74 Å and 1 Cd at 2.91 Å"}, "shortest_distances_of_other_pairs_Å": {"Po–Po": 3.96}, "lowest_mixture_of_other_formulas": [{"formula": "GaPo", "space_group": "C2/m", "share_of_atoms": 0.381, "formation_energy_eV_per_atom": -0.25, "structure_is_by_analogy": true}, {"formula": "Ga2Po5", "space_group": "I4/m", "share_of_atoms": 0.333, "formation_energy_eV_per_atom": -0.164, "structure_is_by_analogy": true}, {"formula": "CdPo", "space_group": "F-43m", "share_of_atoms": 0.286, "formation_energy_eV_per_atom": -0.304}], "energy_above_that_mixture_meV_per_atom": -15}, "structure": {"cell": {"a": 6.312, "c": 12.169}, "sites": [["Cd", "2a", 0, 0, 0], ["Ga", "2b", 0, 0, 0.5], ["Ga", "2c", 0, 0.5, 0.25], ["Po", "8g", 0.2187, 0.2555, 0.6406]], "relaxed_in": "r²SCAN+rVV10", "before_relaxation": {"source": "a guess, made by putting other elements into another crystal's structure, with its cell estimated from like compounds, by learned potentials and a fit to DFT's volumes", "space_group": "I-4", "cell": {"a": 6.375, "c": 12.197}, "sites": [["Cd", "2a", 0, 0, 0], ["Ga", "2b", 0, 0, 0.5], ["Ga", "2c", 0, 0.5, 0.25], ["Po", "8g", 0.2207, 0.2536, 0.6394]]}}, "notes_on_the_results": {"notes": ["The values with spin–orbit coupling rest on a further run, with no atom moved. All the others leave it out. In our tests on six compounds, our DFT code and VASP differed by 0.01 eV per atom on average in the coupling's effect on the formation energy. The states at the Fermi level that it has with the coupling are averaged over about 0.1 eV, and the mesh of k-points doesn't resolve so few.", "With a gap as narrow as this crystal's, r²SCAN+rVV10 can put the wrong valley lowest, as it does in Ge.", "The formation energy is relative to hcp Cd, α-Ga and simple cubic Po.", "The relaxed crystal is itself among the listed phases, one built by analogy with a form of CdGa₂Te₄.", "No moments survive from a start with parallel spins.", "The band gap is direct, at Γ.", "With spin–orbit coupling it has no gap, as the valence and conduction bands touch."]}, "run_times": {"relaxation_and_ground_state": ["The learned potential PET-MAD, first guess at the structure, which DFT may not use (7 atoms): 9 s on 4 vCPUs (AMD EPYC).", "Our DFT code, r²SCAN+rVV10 single point, 4 runs (7 atoms): from 40 s (4×4×4 k-mesh) to 87 s (36 k-points, spin-polarised) on 4 vCPUs (Intel Xeon), summing to 4.0 min.", "Our DFT code, r²SCAN+rVV10 relaxation (7 atoms, 75 k-points, 7 steps): 4.2 min on 4 vCPUs (Intel Xeon).", "Our DFT code, r²SCAN+rVV10 single point with band energies (7 atoms, 5×5×5 k-mesh, bands at 80 k-points): 18 s on 16 vCPUs (Intel Xeon).", "Our DFT code, r²SCAN+rVV10 single point with band energies (7 atoms, 5×5×5 k-mesh, bands at 3 k-points): 51 s on 4 vCPUs (Intel Xeon).", "Our DFT code, r²SCAN+rVV10+SOC single point with band energies, 2 runs (7 atoms, 4×4×4 k-mesh): 60 s (bands at 8 k-points) and 6.7 min (with a search for the band edges over many further k-points) on 16 vCPUs (Intel Xeon).", "Our DFT code, r²SCAN+rVV10+SOC single point with density of states (7 atoms, 75 k-points, 600-point k-mesh for the density of states): 2.7 min on 16 vCPUs (Intel Xeon).", "Together these used 3.5 vCPU-hours."]}}